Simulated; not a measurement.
{"formula": "La4Ge2N", "space_group": "P2_1/m", "property": "magnetic ground state among collinear orders", "method": {"name": "r²SCAN", "program": "dft", "known_error": "On metals with no moment on V to Ni or in an f shell in our tests, it told rightly whether a magnet has a net moment or is an antiferromagnet in 4 of 7, gave moments to 7 of 18 that have no magnetic order, and made weak magnets' moments several times too large. Its competing phases and elements may have used any of our builds. Put on one zero, their energies agreed within 0.13 meV per atom in nine of ten, but about one magnetic run in fifty ended in another state."}, "notes": ["The moments are spins alone, and a site's is that within a sphere whose radius is about 0.4 of its atom's shortest bond.", "A label such as La1 counts that element's sites, in the structure's order.", "The polarisation is averaged over about 0.1 eV.", "r²SCAN can give a metal moments that are too large, or that the real one lacks, and can choose the wrong order."], "caution": "Some of these results are doubtful; see the notes after them.", "structure": {"cell": {"a": 7.117, "b": 6.887, "c": 8.782, "beta": 108.07}, "sites": [["La", "2e", 0.0648, 0.25, 0.3694], ["La", "2e", 0.0767, 0.25, 0.917], ["La", "4f", 0.4866, 0.0015, 0.2527], ["Ge", "2e", 0.7228, 0.25, 0.0552], ["Ge", "2e", 0.7483, 0.25, 0.5618], ["N", "2e", 0.2548, 0.25, 0.1897]], "relaxed_in": "r²SCAN", "starting_structure": "a calculated one from the Alexandria database"}, "values": {"magnetic_order": "ferromagnetic", "kind_of_order_is_decided_in_this_method": false, "net_moment_μB_per_formula_unit": 0.87, "magnetisation_T": 0.049, "site_moments_μB": {"La1": 0.04, "La2": 0.03, "La3": 0.04}, "spin_polarisation_at_fermi_level_percent": 31, "list_of_orders": [{"order": "parallel spins", "energy_meV_per_magnetic_atom": 0}, {"order": "no moments", "energy_meV_per_magnetic_atom": 31}]}, "ground_state": {"method": "r²SCAN", "program": "dft", "energy_above_hull_meV_per_atom": 50}, "notes_on_the_results": {"notes": ["By their coarse meshes of k-points, the list's energies can be several meV off.", "The magnetic order is undecided, since a rougher run with opposed spins, which are slight within the atomic spheres, ended near or below parallel spins and wasn't followed up. The values are for the lowest of the other states.", "No state is clearly lower than this one, of those found from eight collinear starts. The list's distances and energies, per La, are from rougher runs with fewer k-points, on the structure relaxed from parallel spins. With the two compared states relaxed and with the full k-points, the best other state lies 29 meV per La higher. Most of the moment lies outside the spheres of the atoms that count as magnetic, so these energies aren't couplings between those atoms' spins. One rougher run, whose opposed spins are slight within the atomic spheres, ended 0.8 meV per La above parallel spins, and isn't counted among the other states. So parallel spins may lead by less or not at all."]}}